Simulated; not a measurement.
{"step": "cyclo[CH(SiI3)CHCHCHCH]* → cyclo[CH(SiI2)CHCHCHCH]* + I*", "face": "TiSi(210)", "about": "Part of a network of reactions for the thermal atomic layer deposition of TiSi on itself. The slab was cut from the crystal at rev-vdW-DF2's lattice (a = 6.520, b = 3.632, c = 4.994 Å), and is 8.2 Å thick, with its lowest 56% of atoms held and Si outermost. In rev-vdW-DF2 it had the lowest surface energy of 38 endings of 9 low-index faces that aren't polar, each in its smallest cell, at chemical potentials midway between those of the film's equilibria with its two neighbouring solids. In rev-vdW-DF2's tests of this slab with Cl, CO and an adatom, a finer k-mesh than the energies' moved an energy of adsorption by up to 0.005 eV (0.3%), a wider cell (where the site was the same) by 0.006 eV (0.4%), and more held layers by 0.03 eV (1.6%), where the percentages are of those energies' mean size.", "method": "Plane-wave PAW DFT in our DFT code. rev-vdW-DF2 made the structures and vibrations, from starts that learned potentials proposed, and r²SCAN+rVV10, optB88-vdW and RPBE are single points on those structures. optB88-vdW is close kin to rev-vdW-DF2, so their agreement shows little, and RPBE has no dispersion, so it binds large fragments too weakly. A star marks what is adsorbed. Each fragment is alone in its cell on a clean face, where a film that grows is crowded and rough. Energies are electronic, with no zero-point energy unless they say so. The slab is Ti32Si32, with its lowest 36 atoms held, in a cell of 0.97 nm² by 27.5 Å, with a dipole correction. Its k-mesh is 2×2 shifted for structures and 3×3 shifted for energies, which are extrapolated from a Gaussian smearing of 0.2 eV. Each energy had a search for lower electronic states. rev-vdW-DF2's also tested for a magnet, and the other methods have spin only where it found one. Wavenumbers are with the slab held still, so by the reduced mass the stretch of a bond to one of its atoms is too low, by up to about half where that atom is much the lighter. Reactants and products are each at their lowest found, and apart, from runs that aren't among those timed here. For a metal complex that any cycle doses, a whole silane, H2, O2, O3 and N2O, that is only among the forms in which it lands from the gas. Free molecules and solids were relaxed in rev-vdW-DF2 too, in cells and meshes of their own, and each method has one cutoff for them and the slab. Atoms count as bonded within 1.22 times the sum of their covalent radii plus 0.1 Å, and hollows of different stacking aren't told apart.", "search": "The learned potential PET-MAD began 18 scans and 40 guesses with the bonds half made, and refined the lowest, which it also tried at 24 other places. Another learned potential climbed from 32 copies of the lowest tops. DFT tried 3 of the lowest paths, and a lower one may exist. Moves between sites and conformers are taken to be faster than the step. One calculator jumped between all these structures, which is the likely cause of any warning on its trajectory's energy.", "known_errors": ["Against 15 barriers of small molecules on Ru, Rh, Ir and NiAl, derived from measurements (three are those of functionals that match molecular beams, one of them RPBE), the mean absolute error was 0.41 eV (46% of the mean size) in rev-vdW-DF2, 0.50 (55%) in r²SCAN+rVV10, 0.35 (39%) in optB88-vdW and 0.16 (18%) in RPBE. On average rev-vdW-DF2 put the 7 from the gas 0.56 eV (77%) too low, the 5 splittings on the surface 0.29 eV (31%) too low and the 3 recombinations 0.28 eV (22%) too high. In rev-vdW-DF2, 29 differences between them of over 0.2 eV (0.87 on average) were 58% off, and 86% had the right sign. So rev-vdW-DF2 missed our pass mark (0.2 eV and 25%, with differences under 50% off and 85% right in sign). RPBE met it. Trends between faces are barely tested. No measured case had a halogen, a precursor or a large ligand, or was on Mo or a silicide.", "A random 162 steps were searched again on PET-MAD alone, about three times as hard and from another seed. In rev-vdW-DF2 its top was over 0.1 eV lower (about 14% of a typical barrier) in 24, and that much higher in 11. Only 10 of the lower ones were converged saddles that lead to the products, and those were at most 0.5 eV lower.", "As a test of the program alone, VASP made r²SCAN+rVV10 single points on the same structures for 1099 steps of smaller fragments without spin. Its barriers differed from our DFT code's by a mean 0.004 eV (0.6% of their mean size), and by at most 0.03."], "outcome": "The top is a saddle that was converged on DFT's forces, with a negative curvature along its mode. DFT relaxations from its two sides gave the structures before and after it. Those could stop at 0.05 eV/Å, so either may be a shelf and no true minimum. The saddle's mode hardly changes the reacting Si–I distance, so it's mainly another motion, such as a turn, a slide or an approach to the slab.", "top_above_the_reactants_eV": {"rev-vdW-DF2": 0.1, "r²SCAN+rVV10": 0.04, "optB88-vdW": 0.05, "RPBE": 0.18, "range": "0.14 eV, of values near zero (0.06 eV without RPBE)"}, "top_above_the_free_molecule_eV": {"rev-vdW-DF2": -2.1, "r²SCAN+rVV10": -2.02, "optB88-vdW": -2.2, "RPBE": -0.14, "range": "2.06 eV, 128% of their mean size (0.18 eV without RPBE)", "signs": "agree"}, "reaction_energy_eV": {"rev-vdW-DF2": -1.33, "r²SCAN+rVV10": -1.3, "optB88-vdW": -1.19, "RPBE": -0.63, "range": "0.70 eV, 63% of their mean size (0.14 eV without RPBE)", "signs": "agree"}, "rates": {"about": "By transition-state theory, at kT/h over the highest in free energy of the top and the two sides, with no tunnelling, diffusion or count of equivalent paths. Where two fragments meet, a constant is per site, and is to be multiplied by both coverages. The adsorbate's atoms vibrate harmonically on a rigid slab, with imaginary modes and those under 50 cm⁻¹ raised to that, which understates the entropy of what is loosely bound.", "°C": [200, 300, 400], "forward": {"rev-vdW-DF2_zero_point_change_to_the_top_eV": -0.01, "rev-vdW-DF2_prefactor_over_the_top_at_300_°C_per_s": "4.0e+11", "log10_rate_constant_per_s": {"rev-vdW-DF2": [10.7, 10.8, 10.9], "r²SCAN+rVV10": [11.3, 11.4, 11.4], "optB88-vdW": [11.3, 11.3, 11.3], "RPBE": [9.8, 10.1, 10.3], "range": [1.5, 1.3, 1.1], "range_without_RPBE": [0.6, 0.6, 0.5]}}, "backward": {"rev-vdW-DF2_zero_point_change_to_the_top_eV": 0.02, "rev-vdW-DF2_prefactor_over_the_top_at_300_°C_per_s": "3.0e+12", "log10_rate_constant_per_s": {"rev-vdW-DF2": [-3.0, -0.3, 1.6], "r²SCAN+rVV10": [-2.0, 0.5, 2.3], "optB88-vdW": [-1.0, 1.4, 3.0], "RPBE": [3.5, 5.1, 6.2], "range": [6.5, 5.4, 4.6], "range_without_RPBE": [2.0, 1.7, 1.4]}}, "from_the_gas": {"about": "Of an ideal gas that is trapped at every collision, and then either leaves or takes this step, on 15 sites a nm².", "collisions_per_site_and_s_at_10_Pa": [3700.0, 3400.0, 3100.0], "log10_chance_per_collision": {"rev-vdW-DF2": [0.0, 0.0, 0.0], "r²SCAN+rVV10": [0.0, 0.0, 0.0], "optB88-vdW": [0.0, 0.0, 0.0], "RPBE": [-5.6, -5.7, -5.8], "range": [5.6, 5.7, 5.8], "range_without_RPBE": [0.0, 0.0, 0.0]}}}, "in_rev-vdW-DF2": {"apart": {"cyclo[CH(SiI3)CHCHCHCH]*": "I to 1 Ti (×2); Si to 1 Si; I to 1 Si and 2 Ti", "I*": "I to 2 Ti", "cyclo[CH(SiI2)CHCHCHCH]*": "I to 1 Ti (×2); Si to 1 Si and 1 Ti; C to 1 Si; C to 2 Ti; C to 1 Ti (×2)"}, "along_the_path": {"before": {"eV_against_the_top_on_the_structures_mesh": -0.08, "parting_Si2–I3_Å": 2.93, "bonded": "I to 1 Ti; Si to 1 Si; I to 1 Si and 2 Ti; C to 1 Ti"}, "top": {"eV_against_the_top_on_the_structures_mesh": 0.0, "parting_Si2–I3_Å": 2.99, "bonded": "I to 1 Ti (×2); Si to 1 Si; C to 1 Ti"}, "after": {"eV_against_the_top_on_the_structures_mesh": -0.32, "parting_Si2–I3_Å": 4.77, "bonded": "I to 1 Ti; Si to 1 Si; I to 2 Ti; C to 1 Ti"}}, "at_the_top": {"bonds_to_the_slab_Å": {"I1–Ti(s)": [2.81], "Si2–Si(s)": [2.43], "I3–Ti(s)": [2.79], "C11–Ti(s)": [2.57]}, "own_bonds_Å": {"I1–Si2": 2.72, "Si2–I3": 2.99, "Si2–I4": 2.54, "Si2–C5": 1.98, "C5–C7": 1.49, "C7–C9": 1.36, "C9–C11": 1.46, "C5–C13": 1.5, "C11–C13": 1.38}, "bader_charge_e": -0.84, "bader_charges_e": {"I1": -0.45, "Si2": 1.12, "I3": -0.44, "I4": -0.43, "C5": -0.57, "C7": -0.04, "C9": -0.03, "C11": -0.17, "C13": -0.1}, "work_function_eV": {"clean": 4.59, "with_it": 4.7}, "d_band_centre_of_the_bonded_atoms_when_clean_eV": 0.99, "largest_move_of_a_slab_atom_Å": 0.2, "wavenumbers_cm-1": "11i 21 29 39 57 76 82 92 101 105 114 136 156 168 187 243 349 393 552 634 706 742 789 806 848 901 921 958 988 1010 1051 1093 1161 1249 1351 1418 1516 2903 3016 3110 3128 3137", "structure_Å": "I1 0.00 0.00 2.48; Si2 -2.70 0.36 2.48; I3 -5.65 0.05 2.16; I4 -2.98 -1.20 4.46; C5 -2.64 2.20 3.20; H6 -2.04 1.96 4.10; C7 -3.94 2.83 3.56; H8 -4.71 2.33 4.16; C9 -4.01 4.08 3.04; H10 -4.83 4.78 3.14; C11 -2.76 4.37 2.34; H12 -2.44 5.37 2.03; C13 -1.94 3.26 2.41; H14 -0.88 3.22 2.17; Ti(s) -0.18 -0.13 -0.32; Si(s) -2.83 -0.24 0.13; Ti(s) -5.22 -1.20 -0.30; Ti(s) -2.55 4.27 -0.22"}}, "run_times": ["a search for a fragment's poses with the learned potential PET-MAD (78 atoms): 1,090 s on 16 vCPUs (AMD EPYC).", "a search for a step's saddles with the learned potential PET-MAD (78 atoms): 1,207 s on 16 vCPUs (Intel Xeon).", "rev-vdW-DF2 search for a saddle and its ends in our DFT code, with the learned potential PET-MAD choosing the steps, 2 runs (78 atoms): 301 to 571 s each on 16 vCPUs (AMD EPYC).", "rev-vdW-DF2 relaxation of a slab in our DFT code (64 atoms): 52 s on 16 vCPUs (Intel Xeon).", "rev-vdW-DF2 single point on a slab in our DFT code, with a search for lower electronic states, 3 runs (64 to 78 atoms): 33 to 313 s each on 16 vCPUs (AMD EPYC, Intel Xeon).", "r²SCAN+rVV10 single point on a slab in our DFT code, with a search for lower electronic states, 2 runs (64 to 78 atoms): 89 to 165 s each on 16 vCPUs (AMD EPYC).", "optB88-vdW single point on a slab in our DFT code, with a search for lower electronic states, 2 runs (64 to 78 atoms): 43 to 129 s each on 16 vCPUs (Intel Xeon).", "RPBE single point on a slab in our DFT code, with a search for lower electronic states, 2 runs (64 to 78 atoms): 33 to 61 s each on 16 vCPUs (AMD EPYC, Intel Xeon).", "searches for saddles and their ends with a learned potential, and not DFT (78 atoms): 11 s on one shared H100.", "rev-vdW-DF2 force constants of an adsorbate by finite differences in our DFT code, 3 runs (78 atoms): 395 to 466 s each on 16 vCPUs (AMD EPYC, Intel Xeon)."]}